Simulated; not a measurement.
{"formula": "SrAg2Ge2", "space_group": "I4/mmm", "property": "Seebeck coefficient against doping and temperature", "of": {"carriers": "holes"}, "method": {"name": "Boltzmann equation at a constant relaxation time, on HSE06's bands with spin–orbit coupling, as our own script fitted them to its levels and r²SCAN's", "program": "The DFT code and BoltzTraP2 26.3.1", "known_error": "In our tests on five undoped semimetals at 300 K, it had the wrong sign in two, and missed the measured coefficients by 8 to 79 μV/K, while it gave another, Fe₂VAl, a false gap of about 1 eV. In later tests with the DFT code on ScAs and WSi₂, whose bands overlap by over 1 eV, it had the right signs, and missed their small coefficients by up to 7 μV/K. Our only test on a doped crystal whose bands overlap by over 0.1 eV in r²SCAN was Cu₃SbSe₄, which is really a semiconductor, and there it missed measured coefficients by up to 370 μV/K."}, "notes": ["Each mass is that of one parabolic band with as many holes and the same conductivity or Seebeck coefficient. Those are of the holes alone, and count the undoped crystal's own among them.", "The values without an axis are for grains of all orientations side by side.", "While one sign of carrier conducts, the coefficient depends on how the relaxation time changes with energy, and not on its length. The second set of values has scattering in proportion to the density of states, which in doped crystals missed measurements by more, nearly always falling short, and sometimes had the wrong sign. Among undoped semimetals it had the measured sign in CoSi, NbP, NbAs, TaAs and ScAs, but on r²SCAN's bands not in Fe₂VAl.", "Doping only moves the Fermi level in the static crystal's bands, which is crude at 10²¹ per cm³. Phonon drag and polarons are left out, and whether the crystal can be so doped or so heated isn't calculated."], "caution": "Some of these results are doubtful; see the notes after them.", "structure": {"cell": {"a": 4.469, "c": 10.766}, "sites": [["Sr", "2a", 0, 0, 0], ["Ag", "4d", 0, 0.5, 0.25], ["Ge", "4e", 0, 0, 0.3861]], "relaxed_in": "r²SCAN", "starting_structure": "a measured one from the Crystallography Open Database"}, "values": {"seebeck_coefficient_microvolt_per_K": null}, "ground_state": {"method": "r²SCAN", "program": "dft", "energy_above_hull_meV_per_atom": 0, "magnetic_order": "none"}, "notes_on_the_results": {"notes": ["The interpolation misses further points by about 13 meV, which is more than our check allows. So the figures are only a guide, and aren't counted as this crystal's values.", "The bands are r²SCAN's, corrected by a fit to HSE06's own levels at 54 k-points. Near the edges the fit misses a point that is left out of it by about 17 meV, on average.", "The bands have an overlap of 3.37 eV, against an overlap of 2.98 eV in r²SCAN with spin–orbit coupling. A narrow gap or an overlap can change much with the method, and these results with it.", "Within 0.3 eV of their top, the valence bands have maxima at a point near k = (0.1, 0.1, 0.83) (8 valleys). Here k is in the reciprocal axes of the conventional cell. Valleys with a barrier of under 15 meV between them count as one.", "BoltzTraP2 interpolated the bands from 802 k-points that symmetry leaves distinct, and misses further points in and around the overlap by about 13 meV.", "If the real crystal has a gap, even HSE06 may leave it too narrow or closed, since the structure was relaxed without one, which can move the bonds that set it.", "The undoped crystal's own electrons and holes change the coefficient by 10 μV/K or more up to 10²⁰ per cm³ at 300 K, up to 10²¹ at 600 K and up to 10²¹ at 900 K, and the second set's often at heavier doping and lower temperature too. Those values hang on the overlap, and on giving electrons and holes the same relaxation time.", "The undoped values hang on the overlap, and the coefficient above all on the assumption that electrons and holes have the same relaxation time.", "The highest power factor is sought among the dopings of 10¹⁷ to 10²¹ per cm³ that give the coefficient the carriers' own sign, and leave the Fermi level within 0.5 eV of the overlap. At 300, 600 and 900 K it is still rising at one of those limits. At 300, 600 and 900 K its coefficient is under 100 μV/K in size, so the carriers' own conduction of heat would leave a poor thermoelectric."]}, "run_times": {"this_property": ["r²SCAN+SOC single point with band energies, 10 runs (5 atoms, 512 k-points): from 8 s (bands at 12 k-points) to 26 s (bands at 131 k-points) on 16 vCPUs (AMD EPYC), summing to 2.5 min.", "Gaussian-process model of a hybrid's correction to the bands, 4 runs: 1 to 2 s each on 4 vCPUs (AMD EPYC), summing to 5 s.", "HSE06+SOC single point with band energies, 3 runs (5 atoms, 75 k-points, light settings): from 3.0 min (bands at 12 k-points) to 4.5 min (bands at 18 k-points) on 16 vCPUs (AMD EPYC), summing to 11 min.", "BoltzTraP2, band interpolation and Boltzmann transport (5 atoms, 8 bands, 802 irreducible k-points): 36 s on 4 vCPUs (AMD EPYC).", "BoltzTraP2, band interpolation and search for valleys (5 atoms, 8 bands, 802 irreducible k-points): 29 s on 4 vCPUs (AMD EPYC).", "Together these used 3.6 vCPU-hours."]}}